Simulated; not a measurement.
{"fragment": "SiICH3", "formula": "SiCH3I", "face": "tetragonal MoSi₂(110)", "about": "Part of a network of reactions for the thermal atomic layer deposition of MoSi2 on itself. The slab was cut from the crystal at rev-vdW-DF2's lattice (a = 3.215, c = 7.867 Å), and is 6.8 Å thick, with its lowest 50% of atoms held and Mo and Si outermost. In rev-vdW-DF2 its surface energy is 8% above that of the lowest face that was tried, (112), at chemical potentials midway between those of the film's equilibria with its two neighbouring solids. In rev-vdW-DF2's tests of this slab with Cl, CO and an adatom, a finer k-mesh than the energies' moved an energy of adsorption by up to 0.005 eV (0.2%), a wider cell (where the site was the same) by 0.007 eV (0.3%), and more held layers by 0.04 eV (2.1%), where the percentages are of those energies' mean size. The film is taken to be this form of the crystal, though it may grow in another, or be amorphous.", "method": "Plane-wave PAW DFT. rev-vdW-DF2 made the structures and vibrations, from starts that learned potentials proposed, and r²SCAN+rVV10, optB88-vdW and RPBE are single points on those structures. optB88-vdW is close kin to rev-vdW-DF2, so their agreement shows little, and RPBE has no dispersion, so it binds large fragments too weakly. A star marks what is adsorbed. Each fragment is alone in its cell on a clean face, where a film that grows is crowded and rough. Energies are electronic, with no zero-point energy unless they say so. The slab is Mo28Si56, with its lowest 42 atoms held, in a cell of 1.25 nm² by 25 Å, with a dipole correction. Its k-mesh is 2×2 shifted for structures and 3×3 for energies, which are extrapolated from a Gaussian smearing of 0.2 eV. Each energy had a search for lower electronic states. rev-vdW-DF2's also tested for a magnet, and the other methods have spin only where it found one. Free molecules and solids were relaxed in rev-vdW-DF2 too, in cells and meshes of their own, and each method has one cutoff for them and the slab. Atoms count as bonded within 1.22 times the sum of their covalent radii plus 0.1 Å, and hollows of different stacking aren't told apart. Wavenumbers are with the slab held still, so by the reduced mass the stretch of a bond to one of its atoms is too low, by up to about half where that atom is much the lighter.", "search": "The learned potential PET-MAD relaxed 112 starts, which were made by docking it at random sites. It then tried 64 changes to the lowest. Another learned potential relaxed 144 more starts. DFT relaxed 4 of the proposed structures.", "known_errors": ["Against 9 binding energies of H, O and small molecules on Ru, Rh and Ir, derived from measurements, the mean absolute error was 0.33 eV (29% of the mean size) in rev-vdW-DF2, 0.49 (43%) in r²SCAN+rVV10, 0.33 (29%) in optB88-vdW and 0.29 (25%) in RPBE. In rev-vdW-DF2, all of them were too strong. RPBE's error is mostly that of NH₃ and two alkanes, which it binds too weakly or not at all. In rev-vdW-DF2, 7 differences between them of over 0.2 eV (0.61 on average) were 25% off, and 100% had the right sign. So rev-vdW-DF2 missed our pass mark (0.2 eV and 25%, with differences under 50% off and 85% right in sign). Trends between faces are barely tested. No measured case had a halogen, a precursor or a large ligand, or was on Mo or a compound.", "A random 75 early fragments were searched again, about three times as hard and from another seed. In rev-vdW-DF2 that found a state over 0.1 eV lower (3% of a mean formation energy) in 6 of them, by at most 0.8 eV. The larger ones among them had had about 50 to 65 starts on PET-MAD, where later ones have 112."], "first_starts_that_became_something_else_on_PET-MAD": {"SiCH3* + I*": 79}, "formation_energy_eV": {"reaction": "CH4(g) + SiH4(g) + HI(g) → SiICH3* + 3 H2(g)", "rev-vdW-DF2": -1.86, "r²SCAN+rVV10": -1.78, "optB88-vdW": -1.8, "RPBE": -0.79, "range": "1.07 eV, 69% of their mean size (0.08 eV without RPBE)", "signs": "agree"}, "in_rev-vdW-DF2": {"bonded": "Si to 1 Mo and 1 Si; I to 1 Mo", "bonds_to_the_slab_Å": {"Si5–Si(s)": [2.34], "Si5–Mo(s)": [2.49], "I6–Mo(s)": [2.91]}, "own_bonds_Å": {"C1–H2": 1.1, "C1–H3": 1.1, "C1–H4": 1.1, "C1–Si5": 1.9, "Si5–I6": 2.78}, "bader_charge_e": -0.21, "bader_charges_e": {"C1": -0.7, "H2": 0.03, "H3": 0.03, "H4": 0.03, "Si5": 0.81, "I6": -0.39}, "work_function_eV": {"clean": 4.45, "with_it": 4.36}, "d_band_centre_of_the_bonded_atoms_when_clean_eV": -0.11, "largest_move_of_a_slab_atom_Å": 0.22, "wavenumbers_cm-1": "37 59 83 92 120 140 161 203 264 660 723 750 1207 1387 1393 2937 3012 3032", "structure_Å": "C1 0.00 0.00 3.44; H2 0.81 0.72 3.23; H3 0.43 -0.98 3.68; H4 -0.57 0.36 4.31; Si5 -1.16 -0.08 1.95; I6 -2.59 -2.33 2.74; Si(s) -0.68 -1.31 0.02; Mo(s) -1.64 1.36 -0.03; Mo(s) -2.52 -3.13 -0.06"}, "doubts": ["Some of these results are doubtful; see the notes after them."], "notes_on_the_results": {"doubts": ["In DFT 1 of its 4 starts didn't stay whole, and the lowest of those became SiCH3* + I*, so this minimum may be a high and short-lived one, whose energy is no guide to how strongly the face binds it."]}, "run_times": ["a search for a fragment's poses with the learned potential PET-MAD (90 atoms): 578 s on 16 vCPUs (AMD EPYC).", "relaxations with a learned potential, and not DFT (90 atoms): 20 s on one shared H100.", "rev-vdW-DF2 relaxation of a slab, 5 runs (84 to 90 atoms): 23 to 202 s each on 16 vCPUs (AMD EPYC).", "rev-vdW-DF2 single point on a slab, with a search for lower electronic states, 3 runs (84 to 90 atoms): 23 to 350 s each on 16 vCPUs (AMD EPYC).", "r²SCAN+rVV10 single point on a slab, with a search for lower electronic states, 2 runs (84 to 90 atoms): 89 to 185 s each on 16 vCPUs (AMD EPYC).", "optB88-vdW single point on a slab, with a search for lower electronic states, 2 runs (84 to 90 atoms): 34 to 64 s each on 16 vCPUs (AMD EPYC, Intel Xeon).", "RPBE single point on a slab, with a search for lower electronic states, 2 runs (84 to 90 atoms): 37 to 118 s each on 16 vCPUs (AMD EPYC, Intel Xeon).", "rev-vdW-DF2 force constants of an adsorbate by finite differences in the DFT code (90 atoms): 639 s on 16 vCPUs (Intel Xeon)."]}